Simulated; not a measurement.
{"formula": "BaMg2Ge2", "space_group": "I4/mmm", "property": "surface energy and work function", "of": {"face": "(0 0 1)", "termination": "half a plane of Ba, with Ge at 1.32 Å beneath it as cut"}, "method": {"name": "r²SCAN on a slab", "program": "dft", "known_error": "In our r²SCAN tests, work functions were 0.2 eV too low on average and up to 0.7 (37 faces of 16 crystals), and five elements' mean surface energies within 21% of measurement; compounds' are untested."}, "notes": ["The surface stress is rough: in our test on one face of a metal, it went from 0.8 to 1.9 N/m with the mesh and the thickness.", "The cut leaves half of one plane on each side, and a face that ends in a whole plane can have very different values.", "The cut breaks 18.4 Ba–Ge (3.55 Å), 18.4 Ba–Mg (3.67 Å) and 4.6 Ge–Ge (2.64 Å) bonds per nm², for the two new faces together.", "The slab is bare and stoichiometric. A learned potential (PET-OMat) chose its cut and starting positions, from which r²SCAN relaxed it. A reconstruction may have been missed, and no other thickness was tried."], "values": {"surface_energy_J_per_m2": 0.72, "work_function_eV": 2.43, "tensile_surface_stress_averaged_over_directions_N_per_m": 0.7, "outer_atoms_move_out_from_slab_middle_A": {"Ba": -0.09}}, "structure": {"cell": {"a": 4.666, "c": 11.353}, "sites": [["Ba", "2a", 0, 0, 0], ["Mg", "4d", 0, 0.5, 0.25], ["Ge", "4e", 0, 0, 0.3839]], "relaxed_in": "r²SCAN", "starting_structure": "a measured one from the Crystallography Open Database", "slab": {"atoms": 30, "thickness_A": 17.0, "surface_cell": {"a": 4.67, "b": 9.33, "gamma": 90.0}}}, "ground_state": {"method": "r²SCAN", "program": "dft", "energy_above_hull_meV_per_atom": 0, "magnetic_order": "none"}, "run_times": {"this_property": ["The learned potential PET-OMat, first guess at the structure, which DFT may not use (5 atoms): 11 s on 4 vCPUs (AMD EPYC).", "The learned potential PET-OMat, screening and relaxations of candidate slabs, 3 runs (at most 112 atoms): from 28 s (1 face) to 92 s (12 faces) on 16 vCPUs, summing to 2.5 min.", "r²SCAN relaxation in a fixed cell, 4 runs (cell with vacuum): from 39 s (30 atoms, 32 k-points, 5 steps) to 59 s (40 atoms, 24 k-points, 4 steps) on 16 vCPUs (AMD EPYC), summing to 3.2 min.", "r²SCAN single point, 6 runs: from 18 s (10 atoms, 864 k-points) to 71 s (40 atoms, 54 k-points, cell with vacuum) on 16 vCPUs (AMD EPYC), summing to 4.8 min.", "r²SCAN single point, 2 runs (5 atoms): 49 s (2,304 k-points) and 80 s (1,656 k-points) on 4 vCPUs (AMD EPYC).", "Together these used 3.0 vCPU-hours.", "These runs were for 4 cuts of its faces together."]}}